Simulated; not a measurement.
{"film": "amorphous In–Zn oxide (In:Zn = 1:2)", "defect": "a doubly ionised oxygen vacancy", "series": "Oxygen vacancies in whole cells of amorphous In–Ga–Zn oxides, from film to film", "method": "Plane-wave PAW DFT in our DFT code, at the one k-point (¼, ¼, ¼) and at the film's own fixed lattice. r²SCAN found the structures, with the middle of a smooth cutoff at 330 eV in the searches and then at 540 eV. HSE06, DD-PBE0 and HISS are single points at those structures, at 510 eV. DD-PBE0 has 1/ε∞ = 0.249 of exact exchange, by the film's calculated ε∞, and HISS is a double range-separated hybrid. An even number of electrons was relaxed without spin, and then tested for a lower magnetic state in r²SCAN, but not in the hybrids. \"HSE06, relaxed\" has each structure converged again in HSE06. The search alone was at the k-point (½, ½, ½). A site is named by the metals about its O in the perfect film. A vacancy's site is the O's place that is left over when all O are matched to those by the least movement. The vacancy was relaxed at every O, and again with each near O halfway into it. Further starts came from a learned potential, which relaxed nine hard shakes at every O, and annealed the 16 lowest sites for 16 ps at up to 900 K. The neutral vacancy was relaxed at every O and about the lowest ionised forms, with metals drawn together, but had no anneal of its own, which may raise the level. A neutral form counts only if it keeps its electrons, though one that gives them to the conduction band may lie lower. A minimum or a hop wasn't kept if its atoms that move over 0.5 Å (16 or more, for a neutral form) form a chain across the cell, and so join their own images. A glass can relax for good when it's disturbed. So at low or limiting minima the defect was undone and the film relaxed, and any gain of over 0.05 eV was added back there, and at each minimum that is nearer to that film than to the first. That test can miss a gain, so a low site may still owe some of its depth to one. It can also find a gain that a form hadn't taken, which puts that form too high. A vacancy's O was put back in its own place and in other holes, 24 of them for the lowest sites. A minimum's chain across the cell was counted from the first film. But once the search had ended, up to two refused minima of charge +2 were tested further, if they lay over 0.05 eV under the lowest and had no chain as counted from a film that had relaxed for good. Each was kept if it stayed that low after more tests for a gain, and also after allowing for its change against plain vacancies in a cell four times as large. A gain that those tests found was also added back at any kept minimum that is nearer to its film than to every earlier one. The table's energies are r²SCAN single points at 540 eV on the search's structures. An O's lowest minimum may also be one that the search for hops came upon, and the low sites were searched hardest. The cell's lowest were relaxed again at 540 eV. A linear fit of ours, of the hybrids' energies to interatomic distances, then picked any further minima of charge +2 that a hybrid might put under the lowest, and up to three of those were converged too. One was passed over if it lay in another relaxed film, or if its own or a neighbour's undoing showed a gain in r²SCAN, or by that fit one of over half its depth in a hybrid. No value is the fit's. A formation energy has the Fermi level at the same method's conduction edge, with the atoms at rest, counts O from ½O₂ and H from ½H₂, and has Kumagai and Oba's correction for a charge's images, as the mean over the cell's converged structures at that charge. The level is the Fermi level at which the lowest forms that were found at the two charges tie, wherever they lie in the cell. It's counted from that edge, so one in the gap is negative. Lengths, charges and harmonic wavenumbers are r²SCAN's. In, Ga and Zn count as bonded to O within 2.65, 2.35 and 2.5 Å, and to H within 2.45, 2.2 and 2.25. A bond to O is broken or made if it passes that by 0.15 Å on both sides.", "film's_making": "The film is modelled by 7 cubic, periodic and stoichiometric cells of 156 atoms, with no surface and no hydrogen of their own. A learned potential cooled each from a melt, at 10 K/ps from 1,900 to 700 K, at no pressure. 1 more of this film's cells was dropped for beginning to crystallise. r²SCAN relaxed the cells to zero pressure, though a cube keeps a shear stress of about 1 GPa, and aged them: it put a vacancy (neutral, and +2) or a proton at each O, or a hydride beside each metal atom, relaxed, undid that and relaxed again, and kept any form that was over 0.04 eV lower with no O–O or metal–metal bond. A wider search can still find lower ones. A sputtered or ALD film isn't made so, and its structure may differ.", "known_errors": "In six cells of different compositions, r²SCAN's search for the ionised vacancy went on with more starts at every O, about 65% more hops and a longer anneal at 1,000 K, which lowered the lowest site in two, by 0.05 and 0.15 eV (2 and 10% of the long-range barrier). None of those cells was of lowered density. A minimum that is nearer to several relaxed films than to the first takes the greatest of their gains, which may be too much. At the search's own sites every method takes r²SCAN's gain, which the lowest has in about a third of the cells. Some of a site's depth in a hybrid may be a gain of the film's that r²SCAN lacks. The remaining tests were of defects at single sites in such films. Forms in five compositions were relaxed again in cells eight times as large, in r²SCAN at the lower cutoff and with no new search. Some bare vacancies then gave their electrons to the band, and fell by 0.4 to 1.5 eV (30% of r²SCAN's gap or more), so the small cell can hold forms that a film wouldn't. They were all three neutral ones whose filled level lay within 0.3 eV of the conduction edge, three of 13 from there to 0.7, and seven of nine at +1 within 0.6, but none of 13 deeper forms. With electrons kept at the defect, 39 levels moved by 0.05 eV (root mean square; 4% of that gap), and 81 formation energies by 0.06, but 20 others, in which more than five atoms move over 0.5 Å, by 0.18 (15%). At the same structures, 16 r²SCAN levels differed in VASP by 0.04 eV, and 40 formation energies by 0.07 (root mean squares; 3 and 5% of the gap). From each method's conduction edge, 29 levels lay on average 0.57 eV higher in r²SCAN than in the RPA with G₀W₀'s edge, and 0.40 higher in HSE06 (19 and 14% of G₀W₀'s gap). DD-PBE0's and HISS's differed from the RPA's by 2 and 5% of it (root mean squares), though their gaps are 17% wider.", "lab_check": "We found no measured thermodynamic level or formation energy of this defect in an amorphous film, so those and their trends with composition are unchecked. In crystalline ZnO, each method makes the vacancy deep, with no stable +1 charge, as is observed. Its filled level's depth there was 32% (1.0 eV) less than its absorption peak's energy in HSE06, which misses our bar of 0.8 eV, and 9 to 11% less in DD-PBE0 and HISS. With no bar set, 53 neutral vacancies' filled levels in amorphous InGaZnO₄ were compared with the mean optical depths of states in two sorts of transistor, which were put down to vacancies only by comparison with DFT. On average HSE06's were 17 and 31% too shallow, DD-PBE0's 36 and 13% too deep, and HISS's within 15%. HSE06's gap of amorphous InGaZnO₄ is 21% under measured ones, and DD-PBE0's and HISS's are 8 to 9% over.", "cell": {"name": "cell 2", "atoms": "In24 Zn48 O84", "side_Å": 12.53, "film's_density_g/cm³": 6.17, "defects_per_cm³": "5e+20"}, "table_in_r²SCAN": {"columns": "the O that was taken out and its metals; after a plain relaxation, the O whose place is vacant, the furthest move of an atom in Å and the energy; and the energy of the lowest minimum that was found with the first O's place vacant. Energies are in eV, over the table's lowest.", "rows": ["72 InZn3 72 1.4 1.86 1.86", "73 InZn3 73 0.8 1.94 1.94", "74 In3Zn2 74 1.6 1.54 1.54", "75 In2Zn 75 0.5 1.61 1.31", "76 InZn3 76 0.7 2.09 1.99", "77 InZn3 150 1.7 0.68 none", "78 In2Zn2 78 0.6 1.01 0.40", "79 In2Zn2 79 1.3 1.20 1.16", "80 In2Zn2 80 0.8 2.00 1.66", "81 In3Zn 81 1.0 1.84 1.84", "82 In2Zn2 82 0.3 0.94 0.94", "83 In3Zn 141 2.2 0.65 1.64", "84 In2Zn2 84 0.6 1.75 1.62", "85 In3Zn 85 1.3 1.03 0.78", "86 Zn4 86 1.0 0.65 0.65", "87 In2Zn2 87 1.4 0.85 0.50", "88 In2Zn2 88 1.2 1.20 1.19", "89 InZn3 89 0.4 1.64 1.40", "90 Zn4 90 0.7 1.98 1.03", "91 InZn3 91 1.1 2.19 2.19", "92 In2Zn2 141 2.4 0.73 0.92", "93 Zn4 93 0.7 2.18 2.18", "94 InZn3 94 0.9 1.45 1.26", "95 InZn3 137 1.6 2.08 1.78", "96 In2Zn2 141 2.4 0.58 none", "97 InZn3 97 0.9 0.89 0.51", "98 InZn2 98 1.0 2.67 2.67", "99 InZn3 99 1.6 0.79 0.63", "100 Zn4 100 0.6 1.25 1.25", "101 InZn3 101 1.0 2.80 2.80", "102 Zn3 102 0.8 1.76 1.36", "103 InZn2 103 0.9 1.08 1.06", "104 InZn3 104 0.9 1.06 0.47", "105 In2Zn2 105 0.8 1.47 1.46", "106 Zn4 106 1.3 1.22 0.76", "107 In2Zn2 107 0.4 1.51 1.51", "108 In4 120 1.4 1.32 none", "109 In3Zn 78 2.6 1.01 none", "110 InZn3 110 0.9 2.43 2.43", "111 InZn3 111 1.0 1.51 1.51", "112 InZn3 112 0.9 1.56 1.47", "113 InZn3 113 1.2 0.91 0.52", "114 In3Zn2 114 0.7 1.19 0.88", "115 In3Zn 115 0.8 1.57 1.42", "116 InZn3 116 1.1 1.46 1.14", "117 InZn3 117 0.9 2.32 2.32", "118 InZn3 118 0.7 1.66 1.63", "119 In2Zn2 119 0.9 2.21 2.21", "120 In3Zn 120 0.8 1.50 0.32", "121 InZn3 121 1.9 0.00 0.00", "122 In2Zn 78 1.9 1.06 1.90", "123 In2Zn2 141 1.6 0.98 none", "124 In3Zn 120 2.8 1.50 2.58", "125 Zn3 125 1.1 0.97 0.57", "126 In2Zn2 126 2.0 0.95 0.95", "127 InZn3 127 0.8 1.98 1.98", "128 Zn4 128 0.9 1.83 1.51", "129 InZn2 129 0.6 2.21 0.96", "130 In3Zn 130 0.8 1.78 1.76", "131 Zn4 131 1.1 1.87 1.80", "132 In2Zn2 132 1.0 1.09 1.00", "133 InZn3 133 1.1 1.64 1.51", "134 In2Zn2 134 0.9 1.88 1.88", "135 In2Zn2 135 1.1 2.31 1.82", "136 In2Zn2 136 0.7 1.53 1.52", "137 In2Zn 137 0.7 1.23 1.23", "138 InZn2 138 1.1 2.81 2.00", "139 In2Zn2 139 1.0 1.28 1.28", "140 In2Zn2 140 1.3 0.91 0.66", "141 In4 141 0.6 0.73 0.43", "142 InZn3 150 2.4 0.68 1.37", "143 Zn5 143 0.7 0.68 0.40", "144 In2Zn2 144 0.8 1.14 1.14", "145 In2Zn2 145 1.0 1.78 1.78", "146 InZn3 146 0.7 0.68 0.50", "147 In2Zn2 147 0.7 1.80 1.01", "148 In2Zn 148 1.0 1.00 0.83", "149 In3 149 1.2 1.93 1.83", "150 Zn4 150 1.2 0.68 0.29", "151 In2Zn2 151 1.1 1.06 0.66", "152 In2Zn2 152 0.7 2.41 2.26", "153 InZn3 153 1.3 0.98 0.80", "154 InZn2 154 0.7 0.78 0.74", "155 InZn3 155 1.0 0.71 0.60"], "after_a_plain_relaxation": {"mean_eV": 1.43, "standard_deviation_eV": 0.58, "mean_by_metals_eV": {"In2Zn": "1.23 at 4 sites", "In3Zn": "1.36 at 8 sites", "In2Zn2": "1.38 at 25 sites", "Zn4": "1.46 at 8 sites", "InZn3": "1.46 at 26 sites", "InZn2": "1.91 at 5 sites"}}}, "cell's_gap_eV": {"r²SCAN": 0.82, "HSE06": 1.93, "DD-PBE0": 2.61, "HISS": 2.83, "HSE06, relaxed": 2.02}, "lowest_at_charge_+2": [{"site": "O 121 (InZn3)", "its_metals_in_the_perfect_film_(and_how_many_O_each_has)": "Zn at 1.98 Å (4 O), Zn at 2.01 Å (4 O), Zn at 2.03 Å (4 O), In at 2.24 Å (5 O)", "film's_change": {"furthest_move": "Zn by 1.91 Å", "move_over_0.5_Å": "6 Zn, 6 O and 1 In", "bonds_broken": "4 In–O and 6 Zn–O", "bonds_made": "4 In–O and 7 Zn–O"}, "atoms_within_3.5_Å_xyz": "O -0.98 -1.85 1.33; Zn -0.08 0.15 -2.53; Zn -0.73 2.48 0.44; O -1.53 1.82 -1.13; O -1.87 -0.69 -2.06; In -2.54 -1.52 -0.02; O 1.92 1.01 -2.32; Zn 1.54 -2.40 -1.41; O 1.33 -3.02 0.37; O -1.21 2.08 2.30; O 0.60 -1.66 -2.91; O -3.39 0.44 0.69; O 1.03 3.34 0.22", "formation_energy_eV": {"r²SCAN": 1.31, "HSE06": 1.55, "DD-PBE0": 2.15, "HISS": 2.5, "HSE06, relaxed": 1.6}, "notes": ["Here or in a minimum beside it the film itself has relaxed for good, for which 0.40 eV, from the search, was added to every method's energy."]}, {"site": "O 150 (Zn4)", "its_metals_in_the_perfect_film_(and_how_many_O_each_has)": "Zn at 1.91 Å (3 O), Zn at 2.01 Å (4 O), Zn at 2.06 Å (5 O), Zn at 2.13 Å (4 O)", "film's_change": {"furthest_move": "O by 1.20 Å", "move_over_0.5_Å": "4 O and 6 Zn", "bonds_broken": "1 In–O and 5 Zn–O", "bonds_made": "1 In–O and 8 Zn–O"}, "atoms_within_3.5_Å_xyz": "O -1.05 -0.64 1.53; Zn 0.01 1.33 -1.69; Zn -2.26 0.10 0.06; Zn 0.61 0.10 2.22; O 1.79 0.50 -1.38; Zn -0.25 -2.29 0.62; O -1.63 0.15 -1.76; In 1.94 -1.60 -1.67; O 1.61 -2.58 0.10; O -0.58 2.91 -0.77; O 2.40 0.62 1.96; Zn 3.15 0.47 0.17; O -1.23 -2.84 -0.95; Zn -1.32 -1.63 -2.50; O -2.81 1.71 1.10", "formation_energy_eV": {"r²SCAN": 1.6, "HSE06": 1.68, "DD-PBE0": 2.29, "HISS": 2.61, "HSE06, relaxed": 1.74}}, {"site": "O 120 (In3Zn)", "its_metals_in_the_perfect_film_(and_how_many_O_each_has)": "Zn at 2.04 Å (4 O), In at 2.11 Å (5 O), In at 2.19 Å (5 O), In at 2.33 Å (6 O)", "film's_change": {"furthest_move": "O by 1.47 Å", "move_over_0.5_Å": "9 O, 5 Zn and 2 In", "bonds_broken": "2 In–O and 5 Zn–O", "bonds_made": "5 In–O and 7 Zn–O"}, "formation_energy_eV": {"r²SCAN": 1.63, "HSE06": 1.66, "DD-PBE0": 2.27, "HISS": 2.47, "HSE06, relaxed": 1.7}, "notes": ["The fit picked this site."]}], "lowest_at_charge_0,_from_204_starts": [{"site": "O 96 (In2Zn2)", "trapped_electrons": {"of_the_highest_filled_level": "In with 4 O has 20% (and gains 0.74 e), Zn with 3 O has 10% (and gains 0.25 e), Zn with 4 O has 4% (and gains 0.06 e)", "closest_of_those_metals": "In–Zn at 2.72 Å, against 3.24 in the perfect film"}, "film's_change": {"furthest_move": "O by 1.54 Å", "move_over_0.5_Å": "5 O, 4 Zn and 1 In", "bonds_broken": "3 In–O and 3 Zn–O", "bonds_made": "2 In–O and 7 Zn–O"}, "atoms_within_3.5_Å_xyz": "In -0.75 -1.01 -0.83; O -0.63 1.31 -1.43; Zn -1.43 0.41 1.39; In 0.75 2.33 -0.15; O 0.05 1.75 1.75; O 1.84 -0.74 1.77; Zn 0.06 -1.79 2.17; Zn 2.97 -0.29 0.06; O 0.20 -2.01 -2.45; O 2.81 1.63 0.53; O -3.09 1.25 0.66; O 2.92 -0.61 -1.81", "formation_energy_eV": {"r²SCAN": 2.6}, "notes": ["Here or in a minimum beside it the film itself has relaxed for good, for which 0.13 eV, from the search, was added to every method's energy."]}, {"site": "O 96 (In2Zn2)", "trapped_electrons": {"of_the_highest_filled_level": "In with 3 O has 17% (and gains 0.78 e), Zn with 3 O has 10% (and gains 0.29 e)", "closest_of_those_metals": "In–Zn at 2.66 Å, against 3.24 in the perfect film"}, "film's_change": {"furthest_move": "Zn by 0.96 Å", "move_over_0.5_Å": "1 Zn and 1 In", "bonds_broken": "1 In–O", "bonds_made": "1 Zn–O"}, "formation_energy_eV": {"r²SCAN": 2.64, "HSE06": 2.38, "DD-PBE0": 2.39, "HISS": 2.77, "HSE06, relaxed": 2.38}}], "level_(+2/0)_from_the_conduction_edge_eV": {"r²SCAN": 0.64, "HSE06": 0.37, "DD-PBE0": 0.07, "HISS": 0.11, "HSE06, relaxed": 0.34}, "methods_agree_on_its_sign": true, "notes": ["In the search, the defect was undone at 74 minima of charge +2, and gains of up to 0.40 eV were added back at 38 of all 573.", "In the search's r²SCAN a refused minimum lay 0.15 eV (12% of the long-range barrier) under the lowest site, in a film that had relaxed for good, with the gain that was then known added back. It wasn't kept, as its own or a neighbouring minimum's test found a still lower film, though it may not have taken all that gain.", "Of the minima that the fit picked, 1 was converged and kept."], "run_times": ["rough r²SCAN relaxations of a search, in our DFT code, 106 runs (155 atoms): 89 to 2,046 s each on 4 vCPUs (AMD EPYC, Intel Xeon).", "relaxations with a learned potential, and not DFT, 2 runs (155 atoms): 58 to 72 s each on one shared H100.", "anneals by molecular dynamics, and relaxations with a learned potential, and not DFT, 2 runs (155 atoms): 319 to 340 s each on one shared H100.", "r²SCAN single points at the search's sites, with the search for lower states, in our DFT code, 6 runs (155 atoms): 53 to 104 s each on one H100.", "r²SCAN relaxation and single point, in our DFT code, 7 runs (155 to 156 atoms): 129 to 349 s each on 8 vCPUs (AMD EPYC, Intel Xeon).", "single points in HSE06, DD-PBE0, HISS, with the search for lower states, in our DFT code, 18 runs (155 to 156 atoms): 37 to 75 s each on one H100.", "HSE06 relaxation and single point, in our DFT code, 7 runs (155 to 156 atoms): 20 to 38 s each on one H100.", "rough r²SCAN relaxations of a search, in our DFT code (156 atoms): 37 s on 8 vCPUs (AMD EPYC).", "single points in r²SCAN, HSE06, DD-PBE0, HISS, with the search for lower states, in our DFT code (156 atoms): 104 s on one H100.", "single points in HSE06, with the search for lower states, in our DFT code (156 atoms): 34 s on one H100.", "the whole cell's rough r²SCAN force constants, by finite differences, in our DFT code, 14 runs (155 atoms): 113 to 150 s each on one H100.", "r²SCAN saddle search and single point, in our DFT code, 11 runs (155 atoms): 176 to 631 s each on 8 vCPUs (AMD EPYC, Intel Xeon).", "HSE06 saddle search and single point, in our DFT code, 11 runs (155 atoms): 26 to 52 s each on one H100.", "the molecule O₂ in each method, in our DFT code (2 atoms): 65 s on one H200."]}